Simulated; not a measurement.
{"formula": "Rb2KPuF6", "space_group": "P2_1/c", "property": "relaxed structure and formation energy", "method": {"name": "r²SCAN+U (U = 1 eV on Pu)", "program": "dft", "known_error": "On 18 oxides and halides of Np and Pu in our tests, each left out of the fit of its elements' energies, it missed measured formation enthalpies by 0.04 eV per atom on average, but, partly against estimated enthalpies, it put some halides 0.05 to 0.27 too low."}, "notes": ["A learned potential took the relaxation's first steps, and DFT finished it. No distortion of lower symmetry was looked for, except any that an order of spins or orbitals brings, so the crystal may be unstable against one.", "The values with spin–orbit coupling rest on a further run, with no atom moved and the spins started along c. All the others leave it out.", "The hull is built from a list of measured and predicted phases of these elements, in the same method. Most of those were relaxed by a learned potential and then loosely by DFT, which in a few left the potential's cell as it was.", "The energies of the metals with a U, and of O₂, F₂ and Cl₂, each have a shift that is fitted to measured formation enthalpies.", "The density takes Pu's mass number as 244.", "A label such as F1 counts that element's sites, in the structure's order.", "The formation energy is relative to bcc Rb, bcc K, Pu's fitted energy and F₂'s fitted energy.", "Our list of phases has no other structure of this formula, so none was compared.", "The moments on plutonium are the spins alone, without the orbital moment, which opposes the spin and is usually as large or larger. The real moments on plutonium, and their order, may be quite different, or they may vanish. With five 5f electrons plutonium's real moment is about 1 μB at most, and with six it is zero, so a larger spin here doesn't mean a larger real moment.", "Plutonium has no stable isotope, so this crystal is radioactive.", "The formation energy isn't corrected for spin–orbit coupling.", "In our tests on NpO₂ and PuO₂, the gap in r²SCAN+U was 0.9 to 1.4 eV too narrow (against the measured gaps in McCleskey et al., J. Appl. Phys. 113, 013515, 2013).", "With spin–orbit coupling a gap in r²SCAN+U is usually too narrow, so it needn't be nearer the real one than the gap without.", "r²SCAN+U can choose the wrong magnetic order, or give one to a crystal that really has none."], "caution": "Some of these results are doubtful; see the notes after them.", "structure": {"cell": {"a": 6.597, "b": 6.781, "c": 11.255, "beta": 124.24}, "sites": [["Rb", "4e", 0.2261, 0.0499, 0.7455], ["K", "2a", 0, 0, 0], ["Pu", "2d", 0.5, 0, 0.5], ["F", "4e", 0.1691, 0.1919, 0.4477], ["F", "4e", 0.2487, 0.7323, 0.4361], ["F", "4e", 0.3739, 0.0489, 0.2677]], "relaxed_in": "r²SCAN+U (U = 1 eV on Pu)", "before_relaxation": {"source": "a calculated one from the Alexandria database", "space_group": "P2_1/c", "cell": {"a": 6.65, "b": 6.859, "c": 11.54, "beta": 124.64}, "sites": [["Rb", "4e", 0.233, 0.0468, 0.7496], ["K", "2a", 0, 0, 0], ["Pu", "2d", 0.5, 0, 0.5], ["F", "4e", 0.1739, 0.1913, 0.4456], ["F", "4e", 0.2555, 0.7307, 0.44], ["F", "4e", 0.3737, 0.0502, 0.2701]]}}, "values": {"formation_energy_eV_per_atom": -3.431, "energy_above_hull_meV_per_atom": 30, "band_gap_eV": 2.32, "gap_is_direct": true, "least_direct_gap_eV": 2.32, "density_g_per_cm3": 4.53, "volume_Å3_per_atom": 20.81, "magnetic_order": "ferromagnetic", "kind_of_order_is_decided_in_this_method": false, "net_moment_μB_per_formula_unit": 5.0, "band_gap_with_spin_orbit_eV": 2.0, "dimensions_of_bonding": 3, "is_polar": false, "nearest_neighbours_Å": {"Pu–F": 2.28, "K–F": 2.59, "Rb–F": 2.8}, "neighbours": {"Rb": "8 F at 2.80 to 3.52 Å [1 more F at 3.93 Å]", "K": "6 F (2 at 2.59, 2 at 2.63 and 2 at 2.65 Å) [KF₆ octahedron, angles 85 to 95°]", "Pu": "6 F (4 at 2.28 and 2 at 2.31 Å) [PuF₆ octahedron, angles 87 to 93°]", "F1": "1 Pu at 2.31 Å, 1 K at 2.59 Å and 3 Rb (1 at 2.80, 1 at 3.06 and 1 at 3.30 Å)", "F2": "1 Pu at 2.28 Å, 1 K at 2.65 Å and 3 Rb (1 at 2.82, 1 at 2.99 and 1 at 3.52 Å)", "F3": "1 Pu at 2.28 Å, 1 K at 2.63 Å and 2 Rb at 2.81 and 2.85 Å"}, "shortest_distances_of_other_pairs_Å": {"Rb–K": 3.81, "Rb–Pu": 3.87}, "lowest_mixture_of_other_formulas": [{"formula": "Rb2PuF5", "space_group": "Pnma", "share_of_atoms": 0.8, "formation_energy_eV_per_atom": -3.592, "structure_is_from": "Alexandria"}, {"formula": "KF", "space_group": "Fm-3m", "share_of_atoms": 0.2, "formation_energy_eV_per_atom": -2.939, "structure_is_from": "the Materials Project"}], "energy_above_that_mixture_meV_per_atom": 30}, "notes_on_the_results": {"notes": ["The lowest orders that were compared lie within 1 meV per magnetic atom of each other, so in this method the crystal would order only below about 10 K, if at all, unless other pairs of spins couple more strongly.", "The magnetic order is undecided, since the lowest states are too close to rank with confidence.", "Occupations of the f shells' natural orbitals, out of 1 for each spin, with U = 1 eV on Pu: Pu, majority 1.00, 0.99 × 4, 0.06 × 2 and minority 0.05, 0.04 × 2, 0.02 × 3, 0.00. These 5f orbitals are found without spin–orbit coupling, which would mix them, so the real states are combinations of them.", "The electrons with a U may settle in several states, and this is the lowest that a search found in this cell.", "The band gap is direct, at the zone-boundary point k = (0, 0.5, 0.5). Both edges of the gap belong to the majority spin. The valence bands are as high at Γ, to within 0.01 eV. Here k is in the reciprocal axes of the conventional cell."]}, "run_times": {"relaxation_and_ground_state": ["The learned potential PET-OMat, first guess at the structure, which DFT may not use (20 atoms): 10 s on 4 vCPUs (AMD EPYC).", "r²SCAN+U single point, 8 runs (20 atoms, spin-polarised): from 59 s (18 k-points, light settings) to 5.2 min (24 k-points) on 4 vCPUs (Intel Xeon), summing to 15 min.", "r²SCAN+U single point, 11 runs (spin-polarised): from 14 s to 1.8 min (both of those: 40 atoms, 12 k-points, light settings) on 16 vCPUs, summing to 8.8 min.", "r²SCAN+U search for the lowest filling of the orbitals, 2 runs (20 atoms, 8 k-points, spin-polarised, light settings): 51 s to 5.0 min each on 4 vCPUs (Intel Xeon).", "r²SCAN+U relaxation (20 atoms, 24 k-points, spin-polarised, 8 steps): 93 s on 16 vCPUs (AMD EPYC).", "r²SCAN+U single point with band energies, 3 runs (20 atoms, spin-polarised): from 15 s (18 k-points, bands at 16 k-points) to 2.0 min (100 k-points, bands at 79 k-points) on 16 vCPUs, summing to 2.8 min.", "r²SCAN+U+SOC single point with band energies, 2 runs (20 atoms, 18 k-points): 4.5 min (bands at 16 k-points) and 11 min (with a search for the band edges over many further k-points) on 16 vCPUs (Intel Xeon).", "Together these used 9.0 vCPU-hours."]}}